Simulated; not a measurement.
{"formula": "La4GeSe2S", "space_group": "Imma", "property": "orbital make-up of the electronic states", "method": {"name": "r²SCAN+rVV10, with Löwdin's projections of the states", "program": "our DFT code", "known_error": "In our tests on 61 crystals, our DFT code and VASP agreed within 0.05 eV on a centre and 1 point on a share nine times in ten, but another choice of orbitals often changes a share by 10 to 60% of itself, and typically moves a centre by 0.1 eV, or by 0.3 for an early metal's d and 0.7 for a metal's p."}, "notes": ["Our DFT code projects the states on free atoms' orbitals, made orthogonal by Löwdin's method, and our own script averages over energy, so counts and shares are approximate.", "A shell's centre is the mean energy of the middle 80% of its filled states, over all its element's atoms, and its marks are the means around their 10% and 90% points. Its count includes its share of the bonds, so a formally empty shell has one too.", "Energies are from the Fermi level, and states are counted down to −12 eV, or −17 for La 5d, Ge 4s, Ge 4p, Se 4p and S 3p. A shell may have gaps between its marks, so its centre is a mean and needn't be a level. Weight in a distant band can pull a mark far out, and the centre too.", "Densities of states are of both spins, and are converged to about 5%, except beside narrow peaks and in dips. Those at the Fermi level are averaged over about 0.1 eV, so beside a steep edge they take in its tail.", "The rest of the states lies in shells that aren't named, such as most elements' outer s, or in no orbital, as between the atoms. Most metals' empty p shells aren't projected on, so their neighbours' counts and shares take in part of that weight.", "The d shell of La is wide enough to take in part of the neighbours' states, so its weight in the filled states and at the Fermi level can be too high.", "The f shell of La is empty in the free atom, so its count is mixed in from other states, and its weight in the filled states and at the Fermi level depends much on the projection.", "These states are calculated without spin–orbit coupling, which would split Se 4p."], "structure": {"cell": {"a": 8.592, "b": 8.62, "c": 12.167}, "sites": [["La", "8h", 0, 0.0073, 0.7542], ["La", "8i", 0.2441, 0.25, 0.9967], ["Ge", "4a", 0, 0, 0], ["Se", "4b", 0, 0, 0.5], ["Se", "4c", 0.25, 0.25, 0.25], ["S", "4d", 0.25, 0.25, 0.75]], "relaxed_in": "r²SCAN+rVV10", "starting_structure": "a calculated one from the Alexandria database"}, "values": {"filled_shells": {"La 5d": {"electrons_per_atom": 2.0, "centre_eV": null, "lower_mark_eV": null, "upper_mark_eV": -0.4}, "La 4f": {"electrons_per_atom": 0.2, "centre_eV": -2.22, "lower_mark_eV": -4.5, "upper_mark_eV": -0.2}, "Ge 4s": {"electrons_per_atom": 1.3, "centre_eV": -7.78, "lower_mark_eV": -7.9, "upper_mark_eV": -7.0}, "Ge 4p": {"electrons_per_atom": 3.0, "centre_eV": -1.52, "lower_mark_eV": -2.1, "upper_mark_eV": -1.0}, "Se 4p": {"electrons_per_atom": 4.5, "centre_eV": -4.15, "lower_mark_eV": -4.9, "upper_mark_eV": -3.5}, "S 3p": {"electrons_per_atom": 4.6, "centre_eV": -4.46, "lower_mark_eV": -5.1, "upper_mark_eV": -3.7}}, "states_at_the_fermi_level_per_eV_per_atom": 0.41, "mean_states_per_eV_per_atom_in_ranges_from_the_fermi_level": {"−1.5 to 0 eV": 0.38, "−0.3 to 0 eV": 0.36, "0 to 0.3 eV": 0.42, "0 to 1.5 eV": 0.78}, "shares_at_the_fermi_level_percent": {"La 5d": 72, "La 4f": 14, "Ge 4p": 5, "Se 4p": 4, "S 3p": 1, "the rest": 5}, "states_at_the_fermi_level_per_eV_per_atom_of_its_element": {"La 5d": 0.59, "La 4f": 0.11, "Ge 4s": 0.002, "Ge 4p": 0.15, "Se 4p": 0.064, "S 3p": 0.04}}, "ground_state": {"method": "r²SCAN+rVV10", "program": "our DFT code", "energy_above_hull_meV_per_atom": 9, "magnetic_order": "none"}, "notes_on_the_results": {"notes": ["Part of La 5d lies far down, among the s bands, which pull its lower mark down to −8.5 eV, and can pull its centre too, which comes out at −2.97 eV, so neither is given as a value.", "Within 1.5 eV of the Fermi level the density of states, per eV and atom and averaged over about 0.1 eV, is highest (1.96) at the upper end of that range. Within 1.5 eV of the Fermi level it is lowest (0.12) at −0.90 eV."]}, "run_times": {"this_property": ["Our DFT code, r²SCAN+rVV10 single point with density of states (16 atoms, 5×5×5 k-mesh, 10×10×10 k-mesh for the density of states): 81 s on 16 vCPUs (AMD EPYC)."]}}